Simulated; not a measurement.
{"formula": "CsBeH3", "space_group": "C2/m", "property": "spin–orbit splittings at the band edges", "method": {"name": "r²SCAN with spin–orbit coupling", "program": "dft", "known_error": "In our tests on 11 semiconductors with no atom heavier than tellurium, r²SCAN's split-off energies were typically 5% under the measured ones (in Carrier and Wei, arXiv:cond-mat/0403409), while its gaps are usually too narrow, and its spin splittings have had only one test against measurement (Sakano et al., arXiv:1205.3005)."}, "notes": ["The bands, and so the gap, were made self-consistent with spin–orbit coupling, with no atom moved.", "The crystal has an inversion, which with time reversal keeps every level twofold, so no band's spins are split.", "Coordinates of k are in the reciprocal axes of the conventional cell.", "The remaining notes are on the crystal's structure and ground state.", "The gap in r²SCAN is typically 20 to 30% too narrow, by our tests."], "structure": {"cell": {"a": 9.689, "b": 7.237, "c": 4.843, "beta": 92.97}, "sites": [["Cs", "4i", 0.1864, 0, 0.3304], ["Be", "4g", 0, 0.3557, 0], ["H", "4i", 0.4156, 0, 0.8482], ["H", "8j", 0.082, 0.2476, 0.8266]], "relaxed_in": "r²SCAN", "starting_structure": "a guess, made by putting other elements into another crystal's structure, and relaxing or resizing it with learned potentials"}, "values": {"r²SCAN_gap_without_the_coupling_eV": 4.54, "r²SCAN_gap_with_the_coupling_eV": 4.54, "valence_top_at": "near k = (0.75, 0, 0.1)", "conduction_bottom_at": "near k = (0.02, 0.35, 0.49)", "valence_spin_splitting_meV": 0, "valence_spin_splitting_coefficient_α_eV_Å": 0, "conduction_spin_splitting_meV": 0, "conduction_spin_splitting_coefficient_α_eV_Å": 0}, "ground_state": {"method": "r²SCAN", "program": "dft", "energy_above_hull_meV_per_atom": 0, "magnetic_order": "none"}, "notes_on_the_results": {"notes": ["Without the coupling, neither edge is a threefold level that lies clear of the other bands, so no split-off energy is given."]}, "run_times": {"this_property": ["r²SCAN+SOC single point with band energies (10 atoms, 60 k-points, with a search for the band edges over many further k-points): 5 s on 16 vCPUs (AMD EPYC)."]}}